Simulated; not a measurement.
{"material": "amorphous Ge₄₀Zn₃₇B₂₃ oxide", "family": "silicate glasses and oxynitrides", "design": {"base": "B", "second": "Ge", "second_percent": 40, "third": "Zn", "third_percent": 37, "fourth": null, "fourth_percent": 0, "nitrogen": 0}, "nominal_atomic_percent": {"B": 9.15, "Ge": 15.9, "O": 60.24, "Zn": 14.71}, "method": "The learned potential PET-MAD-S 1.6 cooled 6 melts of about 101 atoms (starting temperature 3300 to 3800 K) at 92 to 100 K/ps, with its pressure corrected to DFT's, to 45% of their starting temperature, and then to 300 K in a few ps. r²SCAN+rVV10 then relaxed each glass's atoms and volume at 0 K. Springs kept the hot anions from pairing. So fast a quench leaves more disorder than a real glass has, and the composition may really crystallise or unmix. VASP then calculated the cells in r²SCAN+rVV10 at one k-point, without spin. A cell counts as relaxed if no force is over 0.15 eV/Å. A learned potential proposes how the ions follow a strain or a field, and directions in which it slides are pinned. That can leave one cell's modulus a fifth too high. The moduli are Voigt's averages, an upper bound. Neighbours are counted within 1.32 times the cation's usual distance to its three nearest anions, and their means are over the cations. The mean bond length averages each kind of bond's median. The formation energy is from the elements' crystals and molecules, whose runs had their own cutoff and k-meshes, with no correction. The electrons' responses are plain r²SCAN's. The spectrum is of independent electrons on a finer mesh, with the empty bands raised by HSE06's shift. Tauc's line is fitted where α is 30,000 to 200,000 per cm, and no gap is given where it ends well below the cells' lowest transitions. The index is at 633 nm, from ε∞ in a finite field, with that spectrum's dispersion.", "check_against_measurements": {"summary": "Against measurements on dense films and bulk glasses of oxides and oxynitrides, this method's mean error, and its root-mean-square error in a change, were: density 1% low and 5% (45 cases); Young's modulus 18% low and 21% (29 cases); index 1% high and 3% (34 cases); dielectric constant κ 3% low and 37% (76 cases); Tauc gap 13% low and 23% (31 cases, and 1 with no value). Over amorphous materials of all sorts, they were 1% high and 2% for 50 bond lengths, and 1% high and 13% for 53 coordination numbers. No formation energy or thermal conductivity was compared.", "properties": {"density": {"bar": "met", "least_change_taken_as_resolved": "12%"}, "Young's modulus": {"bar": "missed, with an error in a change of 21% (23% among films), against a bar of 11% and 64% for predicting no change", "least_change_taken_as_resolved": "26%"}, "refractive index": {"bar": "missed, with an error in a change of 4.1% among films, against a bar of 3.5% and 19% for predicting no change", "least_change_taken_as_resolved": "7%"}, "dielectric constant κ": {"bar": "missed, with an error in a change of 37% (45% among films), against a bar of 15% and 90% for predicting no change", "least_change_taken_as_resolved": "57%"}, "Tauc gap": {"bar": "missed, with an error in a change of 23%, against a bar of 9% and 39% for predicting no change", "least_change_taken_as_resolved": "26%"}, "mean bond length": {"bar": "missed, with an error in a change of 2.7% among films, against a bar of 2% and 22% for predicting no change", "least_change_taken_as_resolved": "4%"}, "mean coordination number": {"bar": "missed, with an error in a change of 13% (15% among films), against a bar of 10% and 69% for predicting no change", "least_change_taken_as_resolved": "17%"}}}, "density_g_per_cm3": {"mean": 4.269, "standard_error": 0.044, "cells": 6}, "youngs_modulus_gpa": {"mean": 70.515, "standard_error": 4.444, "cells": 5}, "refractive_index": {"mean": 1.77, "standard_error": 0.01, "cells": 4}, "static_dielectric_constant": {"mean": 8.414, "standard_error": 0.421, "cells": 4}, "mean_coordination": {"mean": 4.075, "standard_error": 0.04, "cells": 6}, "mean_bond_length_angstrom": {"mean": 1.791, "standard_error": 0.005, "cells": 6}, "formation_energy_ev_per_atom": {"mean": -1.862, "standard_error": 0.007, "cells": 6}, "reuss_lower_bound_on_youngs_modulus_gpa": 61.377, "neighbours": {"B": {"O": {"number": 3.107, "median_distance_angstrom": 1.379}}, "Ge": {"O": {"number": 4.344, "median_distance_angstrom": 1.771}}, "O": {"B": {"number": 0.477, "median_distance_angstrom": 1.379}, "Ge": {"number": 1.142, "median_distance_angstrom": 1.771}, "Zn": {"number": 1.071, "median_distance_angstrom": 1.995}}, "Zn": {"O": {"number": 4.393, "median_distance_angstrom": 1.995}}}, "notes_on_the_results": {"remarks": ["Cell 1 gave no elastic constants. They came out unstable, which this method's noise can cause.", "HSE06's highest filled and lowest empty levels at Γ, which may be a defect's, lie 3.95, 4.04, 3.59, 4.05 eV apart in the cells. It puts the six levels on each side of the gap 1.37 eV further apart, on average, than r²SCAN does.", "No Tauc gap is given, since the fitted line ends below the cells' lowest transitions.", "The cells' own indices are 1.786, 1.740, 1.781, 1.773, and those cells' mean density is 4.308 g/cm³."]}, "run_times": ["melt and quench on the learned potential PET-MAD-S 1.6 (with VASP's single points, to correct its pressure), 5 runs (96 to 103 atoms): 4,909 to 8,941 s each on 4 vCPUs (AMD EPYC, Intel Xeon).", "r²SCAN+rVV10 relaxation in VASP, 6 runs (96 to 103 atoms): 582 to 2,426 s each on 16 vCPUs (AMD EPYC, Intel Xeon).", "r²SCAN response to a field in VASP, 4 runs (96 to 103 atoms): 2,448 to 2,994 s each on 16 vCPUs (AMD EPYC).", "r²SCAN+rVV10 force constants in VASP, 4 runs (96 to 103 atoms): 1,263 to 1,841 s each on 16 vCPUs (AMD EPYC).", "r²SCAN+rVV10 elastic constants in VASP, with no result: 3,491 s on 16 vCPUs (AMD EPYC).", "HSE06 levels in VASP, 4 runs (96 to 103 atoms): 240 to 437 s each on 16 vCPUs (AMD EPYC, Intel Xeon).", "r²SCAN optical spectrum in VASP, 4 runs (96 to 103 atoms): 709 to 1,954 s each on 16 vCPUs (AMD EPYC, Intel Xeon).", "melt and quench on the learned potential PET-MAD-S 1.6 (with VASP's single points, to correct its pressure) (98 atoms): 2,806 s on 16 vCPUs (AMD EPYC).", "r²SCAN+rVV10 elastic constants in VASP, 5 runs (96 to 103 atoms): 1,780 to 2,865 s each on 16 vCPUs (AMD EPYC, Intel Xeon)."]}